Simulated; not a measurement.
{"formula": "Tl2YGaBr6", "space_group": "R3", "property": "spin–orbit splittings at the band edges", "method": {"name": "r²SCAN with spin–orbit coupling", "program": "dft", "known_error": "In our tests on 11 semiconductors with no atom heavier than tellurium, r²SCAN's split-off energies were typically 5% under the measured ones (in Carrier and Wei, arXiv:cond-mat/0403409), while its gaps are usually too narrow, and its spin splittings have had only one test against measurement (Sakano et al., arXiv:1205.3005)."}, "notes": ["The bands, and so the gap, were made self-consistent with spin–orbit coupling, with no atom moved.", "Coordinates of k are in the reciprocal axes of the conventional cell.", "The remaining notes are on the crystal's structure and ground state.", "The gap of a halide in r²SCAN+rVV10 is typically 25 to 35% too narrow, by our tests.", "With spin–orbit coupling a gap in r²SCAN+rVV10 is usually too narrow, so it needn't be nearer the real one than the gap without."], "structure": {"cell": {"a": 8.066, "c": 18.362}, "sites": [["Tl", "3a", 0, 0, 0], ["Tl", "3a", 0, 0, 0.4822], ["Y", "3a", 0, 0, 0.7153], ["Ga", "3a", 0, 0, 0.2233], ["Br", "9b", 0.0139, 0.4136, 0.4622], ["Br", "9b", 0.0798, 0.7066, 0.2897]], "relaxed_in": "r²SCAN+rVV10", "starting_structure": "a calculated one from the Alexandria database"}, "values": {"r²SCAN_gap_without_the_coupling_eV": 3.16, "r²SCAN_gap_with_the_coupling_eV": 2.96, "valence_top_at": "zone-boundary point k = (0, 0, 1.5)", "conduction_bottom_at": "near k = (0.08, 0.08, 1.5)", "valence_spin_splitting_meV": 0, "valence_spin_splitting_coefficient_α_eV_Å": "under 0.05", "conduction_spin_splitting_meV": 96, "conduction_spin_splitting_coefficient_α_eV_Å": 0.41}, "ground_state": {"method": "r²SCAN+rVV10", "program": "dft", "energy_above_hull_meV_per_atom": 82, "magnetic_order": "none"}, "notes_on_the_results": {"notes": ["Without the coupling, neither edge is a threefold level that lies clear of the other bands, so no split-off energy is given.", "Spins at the valence edge: the band's two branches lie within 1 meV of each other. Near the zone-boundary point k = (0, 0, 1.5) they have no splitting that is linear in k, or one with a coefficient under 0.05 eV Å. The fit gives about 0.032, which is too small to be resolved here.", "Spins at the conduction edge: the band's two branches lie 96 meV apart. The edge lies 0.130 Å⁻¹ from the zone-boundary point k = (0, 0, 1.5), where time reversal makes them meet, and 33 meV lower than the band there. Near that point they part by 2αk, with a linear coefficient α of 0.41 eV Å across [0 0 1] and next to nothing along it. The spins mix Rashba's pattern with a radial one. Their component along any one axis makes up at most 50% of their squared length, with each direction of k weighted by its splitting squared. Rashba's pattern makes up 22% of the spins' squared length, with the same weights."]}, "run_times": {"this_property": ["r²SCAN single point, 2 runs (10 atoms): 4 s (3×3×3 k-mesh) and 5 s (5×5×5 k-mesh) on 4 vCPUs (AMD EPYC).", "r²SCAN single point with band energies, 2 runs (10 atoms, 3×3×3 k-mesh): 3 s (bands at 3 k-points) and 8 s (bands at 48 k-points) on 4 vCPUs (AMD EPYC).", "r²SCAN+SOC single point with band energies (10 atoms, 3×3×3 k-mesh, with a search for the band edges over many further k-points): 62 s on 16 vCPUs (AMD EPYC).", "Together these used 18 vCPU-minutes."]}}